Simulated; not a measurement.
{"formula": "MgZnO2", "space_group": "P3m1", "property": "lattice thermal conductivity", "of": {"temperature_K": 300}, "method": {"name": "the phonons' Boltzmann equation with three-phonon, four-phonon and isotope scattering, and wave-like tunnelling between branches, on forces from r²SCAN", "program": "The DFT code, phono3py 4.13 and FourPhonon 1.3, with our own scripts for the force constants", "known_error": "In our test of r²SCAN near 300 K on 44 crystals that are bonded in three dimensions, it lay typically 13% above single crystals' measured values and 50% above polycrystals', and one in ten was off by a factor of 2."}, "notes": ["The crystal is taken as perfectly ordered, and any mixing of its elements on one kind of site, as in a solid solution, would usually lower the conductivity, and greatly if their masses differ widely.", "The conductivity is a mean over directions, for the perfect lattice as it is at 0 K, whether or not that survives to this temperature.", "The force constants were fitted to the forces in 150 randomly displaced supercells, with Born charges found by perturbation theory with r²SCAN.", "The strongest bonds set the cubic forces' share, which says little of a loosely held atom.", "The carriers' medians are weighted by the heat that each mode carries, and that of the free path needn't be the product of the other two. These medians follow whichever modes still carry the heat, so more scattering can raise them.", "Branches are counted from the lowest at each wavevector.", "The phonons' mesh has 3,971 wavevectors, and a listed mode's share of the heat is that of all its equivalent wavevectors together. The modes nearest Γ also stand for the longer waves that the mesh misses, so their shares, and those of the lowest frequencies, depend on the mesh.", "Tunnelling between branches is in the conductivity, and is left out of the shares of the heat and of the medians.", "The grains' walls are taken to scatter every phonon. The values by axis within one grain have the bulk crystal's tunnelling.", "An element's sites are numbered in the order in which the structure lists them.", "Wavevectors q are in the reciprocal axes of the conventional cell.", "The remaining notes are on the crystal's structure and ground state.", "The gap of an oxide of Zn, Cd, In or tetravalent Sn in r²SCAN is often half the real one."], "caution": "The crystal's structure or ground state is in some doubt; see the notes after the results.", "structure": {"cell": {"a": 3.092, "c": 5.162}, "sites": [["Mg", "1a", 0, 0, 0], ["Zn", "1b", "1/3", "2/3", 0.4734], ["O", "1b", "1/3", "2/3", 0.834], ["O", "1c", "2/3", "1/3", 0.2823]], "relaxed_in": "r²SCAN", "starting_structure": "a calculated one from the Alexandria database"}, "values": {"conductivity_W_per_m_K": 9.7, "conductivity_by_axis_W_per_m_K": {"a": 10, "b": 10, "c": 8.1}, "isotopically_pure_conductivity_W_per_m_K": 9.9, "conductivity_in_100_nm_grains_W_per_m_K": 7.5, "conductivity_by_axis_within_one_100_nm_grain_W_per_m_K": {"a": 8.8, "b": 8.8, "c": 4.9}, "frequency_below_which_heat_is_carried_in_100_nm_grains_cm-1": {"50%": 132, "90%": 339}, "percent_of_heat_by_the_lowest_three_branches_in_100_nm_grains": 60, "lattice_thermal_diffusivity_mm2_per_s": 3.2, "isochoric_heat_capacity_MJ_per_m3_K": 3.03, "heat_carriers": {"median_free_path_nm": 12, "median_speed_km_per_s": 3.3, "median_lifetime_ps": 3.5, "percent_of_heat_capacity_that_carries_half_the_heat": 3.4}, "frequency_below_which_heat_is_carried_cm-1": {"50%": 107, "90%": 252}, "percent_of_heat_by_frequency_cm-1": {"0 to 50": 22, "50 to 100": 25, "100 to 150": 20, "150 to 200": 14, "200 to 250": 8, "250 to 300": 2, "300 to 350": 1, "350 to 400": 2, "400 to 450": 2, "over 450": 4}, "percent_of_heat_by_branch": {"1": 15, "2": 32, "3": 21, "4": 13, "5": 11, "6": 1, "7 to 12": 8}, "modes_that_carry_the_most_heat": [{"branch": 3, "at": "q = (0, 0, 1/11)", "equivalent_wavevectors": 2, "frequency_cm-1": 48, "speed_km_per_s": 8.1, "lifetime_ps": 55, "percent_of_heat": 3.5}, {"branch": 2, "at": "q = (1/19, 0, 0)", "equivalent_wavevectors": 6, "frequency_cm-1": 20, "speed_km_per_s": 3.3, "lifetime_ps": 99, "percent_of_heat": 3.3}, {"branch": 3, "at": "q = (0, 1/19, 1/11)", "equivalent_wavevectors": 6, "frequency_cm-1": 57, "speed_km_per_s": 6.5, "lifetime_ps": 21, "percent_of_heat": 2.2}, {"branch": 3, "at": "q = (1/19, 0, 0)", "equivalent_wavevectors": 6, "frequency_cm-1": 42, "speed_km_per_s": 6.2, "lifetime_ps": 17, "percent_of_heat": 2.0}, {"branch": 2, "at": "q = (1/19, 0, 1/11)", "equivalent_wavevectors": 6, "frequency_cm-1": 37, "speed_km_per_s": 4.4, "lifetime_ps": 29, "percent_of_heat": 1.4}, {"branch": 3, "at": "q = (1/19, 0, 1/11)", "equivalent_wavevectors": 6, "frequency_cm-1": 59, "speed_km_per_s": 6.4, "lifetime_ps": 11, "percent_of_heat": 1.1}, {"branch": 2, "at": "q = (1/19, 1/19, 1/11)", "equivalent_wavevectors": 12, "frequency_cm-1": 43, "speed_km_per_s": 3.7, "lifetime_ps": 20, "percent_of_heat": 1.1}, {"branch": 2, "at": "q = (2/19, 0, 1/11)", "equivalent_wavevectors": 6, "frequency_cm-1": 50, "speed_km_per_s": 4.0, "lifetime_ps": 35, "percent_of_heat": 1.1}], "heat_capacity_weighted_anharmonic_linewidth_percent_of_frequency": 2.7, "cubic_forces_at_classical_thermal_displacements_percent_of_harmonic": 19, "four_phonon_percent_of_heat_carrying_phonons_scattering": 11, "tunnelling_percent_of_conductivity": 3}, "ground_state": {"method": "r²SCAN", "program": "dft", "energy_above_hull_meV_per_atom": 89, "magnetic_order": "none"}, "notes_on_the_results": {"notes": ["The conductivity would be 13% higher without four-phonon scattering, and 5% lower in the relaxation-time approximation.", "Our own correction for the longest sound waves, which phono3py's mesh samples poorly, gives 8% of the conductivity.", "Tunnelling isn't calculated again for the mean values without four-phonon scattering, with one isotope of each element and in grains, but is held at 0.26 W/(m K).", "By the fitted force constants, the lowest optical mode at Γ is 110 cm⁻¹, moving the atoms mostly perpendicular to c, with 40% of its kinetic energy on Mg, 34% on Zn and 26% on O (25% on O1); and the lowest mode of the waves that double the cell, at A, is 56 cm⁻¹, moving the atoms mostly perpendicular to c, with 71% of its kinetic energy on Zn, 17% on O and 12% on Mg.", "A separate calculation of its harmonic spectrum, by frozen waves, found no imaginary mode at its own wavevectors.", "The remaining notes are on the crystal's structure and ground state.", "Another structure of this formula, one from the Materials Project in space group R-3m, lies 39 meV per atom below the crystal."]}, "run_times": {"this_property": ["Drawing of randomly displaced supercells: 1 s on 4 vCPUs (Intel Xeon).", "r²SCAN single point, 154 runs: from 6 s (16 atoms, 2×2×2 k-mesh) to 25 s (32 atoms, 24 k-points) on 4 vCPUs (AMD EPYC), summing to 27 min.", "r²SCAN DFPT permittivity and Born charges with their ground state (4 atoms, 450 k-points, further k-points of its own for the field's response): 18 s on 4 vCPUs (AMD EPYC).", "phono3py and FourPhonon, phonon Boltzmann transport with three-phonon scattering and randomly sampled four-phonon processes, after a fit of force constants to given forces (4 atoms, 3,971 three-phonon q-points): 4.8 min on 16 vCPUs (AMD EPYC).", "Together these used 3.1 vCPU-hours."]}}